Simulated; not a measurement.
{"formula": "RhPt2B", "space_group": "Cm", "property": "relaxed structure and formation energy", "method": {"name": "r²SCAN", "program": "our DFT code", "known_error": "On alloys and other crystals with few anions or none in our tests, it missed measured formation enthalpies by 0.05 eV per atom and volumes by 1.5% on average. Its competing phases and elements may have used any of our builds. Put on one zero, their energies agreed within 0.13 meV per atom in nine of ten, but about one magnetic run in fifty ended in another state."}, "notes": ["A learned potential took the relaxation's first steps, and DFT finished it. No distortion of lower symmetry was looked for, except any that an order of spins or orbitals brings, so the crystal may be unstable against one.", "The values with spin–orbit coupling rest on a further run, with no atom moved. All the others leave it out. In our tests on six compounds, our DFT code and VASP differed by 0.01 eV per atom on average in the coupling's effect on the formation energy.", "The hull is built from a list of measured and predicted phases of these elements, in the same method. Most of those were relaxed by a learned potential and then loosely by DFT, which in a few left the potential's cell as it was.", "In our tests the cohesive energies of 22 transition metals missed by 0.4 eV per atom on average, and a compound carries its elements' errors in proportion.", "The states at the Fermi level are averaged over about 0.1 eV.", "A label such as Pt1 counts that element's sites, in the structure's order.", "The formation energy is relative to fcc Rh, fcc Pt and α-rhombohedral B.", "Our list of phases has no other structure of this formula, so none was compared."], "structure": {"cell": {"a": 9.137, "b": 2.793, "c": 4.784, "beta": 121.23}, "sites": [["Rh", "2a", 0, 0, 0], ["Pt", "2a", 0.1808, 0, 0.6752], ["Pt", "2a", 0.3627, 0, 0.365], ["B", "2a", 0.6764, 0, 0.0187]], "relaxed_in": "r²SCAN", "before_relaxation": {"source": "a calculated one from the Alexandria database", "space_group": "Cm", "cell": {"a": 9.228, "b": 2.819, "c": 4.822, "beta": 121.43}, "sites": [["Rh", "2a", 0, 0, 0], ["Pt", "2a", 0.1818, 0, 0.6758], ["Pt", "2a", 0.364, 0, 0.366], ["B", "2a", 0.678, 0, 0.0189]]}}, "values": {"formation_energy_eV_per_atom": -0.194, "energy_above_hull_meV_per_atom": 87, "cohesive_energy_eV_per_atom": 5.94, "band_gap_eV": 0.0, "states_at_fermi_level_per_eV_per_atom": 0.61, "unenhanced_sommerfeld_coefficient_mJ_per_K2_per_mol_of_atoms": 1.44, "density_g_per_cm3": 16.03, "volume_Å3_per_atom": 13.05, "magnetic_order": "none", "formation_energy_with_spin_orbit_eV_per_atom": -0.177, "band_gap_with_spin_orbit_eV": 0.0, "states_at_fermi_level_with_spin_orbit_per_eV_per_atom": 0.61, "dimensions_of_bonding": 3, "is_polar": true, "nearest_neighbours_Å": {"Rh–B": 2.1, "Pt–B": 2.16}, "neighbours": {"Rh": "2 B at 2.10 Å (83° apart), 9 Pt at 2.76 to 2.97 Å and 2 Rh at 2.79 Å", "Pt1": "2 B at 2.17 Å (80° apart), 6 Pt at 2.74 to 2.85 Å and 4 Rh (1 at 2.76, 1 at 2.79 and 2 at 2.86 Å)", "Pt2": "2 B at 2.16 Å (81° apart), 6 Pt at 2.74 to 2.85 Å and 5 Rh (1 at 2.83 and 4 at 2.97 Å)", "B": "2 Rh at 2.10 Å and 4 Pt (2 at 2.16 and 2 at 2.17 Å) [BRh₂Pt₄ trigonal prism]"}, "lowest_mixture_of_other_formulas": [{"formula": "RhPtB", "space_group": "Pnma", "share_of_atoms": 0.75, "formation_energy_eV_per_atom": -0.374, "structure_is_from": "our own calculations"}, {"formula": "Pt", "share_of_atoms": 0.25}], "energy_above_that_mixture_meV_per_atom": 87}, "notes_on_the_results": {"notes": ["No lower state came from starting with parallel or opposed spins. The first, coarse run had moments, which died in the relaxation."]}, "run_times": {"relaxation_and_ground_state": ["The learned potential PET-MAD, first guess at the structure, which DFT may not use (4 atoms): 11 s on 4 vCPUs (Intel Xeon).", "Our DFT code, r²SCAN single point, 7 runs: from 15 s (4 atoms, 648 k-points, light settings) to 43 s (8 atoms, 324 k-points, spin-polarised, light settings) on 4 vCPUs (Intel Xeon), summing to 2.9 min.", "Our DFT code, r²SCAN single point, 3 runs (8 atoms, 384 k-points, spin-polarised, light settings): 18 to 21 s each on 16 vCPUs (Intel Xeon), summing to 58 s.", "Our DFT code, r²SCAN relaxation, 3 runs (4 atoms, 6 steps): from 16 s (800 k-points, spin-polarised) to 33 s (4,480 k-points) on 16 vCPUs (Intel Xeon), summing to 69 s.", "Our DFT code, r²SCAN single point with band energies (4 atoms, 960 k-points, bands at 1,130 k-points): 15 s on 16 vCPUs (Intel Xeon).", "Our DFT code, r²SCAN single point with density of states (4 atoms, 2,940 k-points): 8 s on 16 vCPUs (AMD EPYC).", "Our DFT code, r²SCAN+SOC single point with density of states (4 atoms, 2,940 k-points): 65 s on 16 vCPUs (Intel Xeon).", "Together these used 70 vCPU-minutes."]}}